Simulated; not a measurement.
{"formula": "CuScZrS4", "space_group": "Imma", "property": "Seebeck coefficient against doping and temperature", "of": {"carriers": "holes"}, "method": {"name": "Boltzmann equation at a constant relaxation time, on HSE06's bands with spin–orbit coupling, as our own script fitted them to its levels and r²SCAN's", "program": "The DFT code and BoltzTraP2 26.3.1", "known_error": "In our tests on five undoped semimetals at 300 K, it had the wrong sign in two, and missed the measured coefficients by 8 to 79 μV/K, while it gave another, Fe₂VAl, a false gap of about 1 eV. In later tests with the DFT code on ScAs and WSi₂, whose bands overlap by over 1 eV, it had the right signs, and missed their small coefficients by up to 7 μV/K. In our tests on 16 doped crystals with gaps under 1 eV in r²SCAN, it missed 66 measured coefficients by 20 μV/K in the median, and nine in ten by under 70."}, "notes": ["BoltzTraP2 interpolated the bands from 182 k-points that symmetry leaves distinct, and misses further points near the edges by about 1 meV.", "Each mass is that of one parabolic band with as many holes and the same conductivity or Seebeck coefficient. Those are of the holes alone, and count the undoped crystal's own among them.", "The values without an axis are for grains of all orientations side by side.", "While one sign of carrier conducts, the coefficient depends on how the relaxation time changes with energy, and not on its length. The second set of values has scattering in proportion to the density of states, which in doped crystals missed measurements by more, nearly always falling short, and sometimes had the wrong sign.", "The highest power factor is sought among the dopings of 10¹⁷ to 10²¹ per cm³ that give the coefficient the carriers' own sign, and leave the Fermi level within 0.5 eV of the gap.", "Doping only moves the Fermi level in the static crystal's bands, which is crude at 10²¹ per cm³. Phonon drag and polarons are left out, and whether the crystal can be so doped or so heated isn't calculated.", "The remaining notes are on the crystal's structure and ground state.", "r²SCAN puts Cu's and Ag's filled d levels too high, so such a compound's gap is typically 0.6 to 1.1 eV too narrow, and can close."], "caution": "Some of these results are doubtful; see the notes after them.", "values": {"net_doping_per_cm3": [1e+18, 1e+19, 1e+20, 1e+21], "seebeck_coefficient_microvolt_per_K": {"300 K": [520, 328, 160, 45], "600 K": [628, 433, 243, 87], "900 K": [314, 481, 294, 122]}, "seebeck_coefficient_with_scattering_by_density_of_states_microvolt_per_K": {"300 K": [404, 220, 98, 22], "600 K": [530, 349, 175, 46], "900 K": [-269, 360, 227, 71]}, "seebeck_coefficient_by_axis_microvolt_per_K": {"a": {"300 K": [495, 305, 148, 44], "600 K": [616, 421, 234, 88], "900 K": [319, 476, 290, 124]}, "b": {"300 K": [555, 358, 173, 44], "600 K": [640, 444, 250, 86], "900 K": [245, 483, 297, 119]}, "c": {"300 K": [523, 330, 162, 45], "600 K": [631, 435, 244, 87], "900 K": [388, 484, 295, 122]}}, "conductivity_over_relaxation_time_1e18_per_ohm_m_s": {"300 K": [0.045, 0.44, 4.3, 38], "600 K": [0.042, 0.41, 4.1, 36], "900 K": [0.068, 0.39, 3.8, 34]}, "conductivity_over_relaxation_time_by_axis_1e18_per_ohm_m_s": {"a": {"300 K": [0.056, 0.54, 4.6, 37], "600 K": [0.045, 0.44, 4.2, 36], "900 K": [0.069, 0.4, 3.9, 34]}, "b": {"300 K": [0.035, 0.36, 4.0, 38], "600 K": [0.039, 0.39, 3.9, 36], "900 K": [0.071, 0.38, 3.8, 34]}, "c": {"300 K": [0.044, 0.44, 4.2, 38], "600 K": [0.041, 0.41, 4.1, 37], "900 K": [0.063, 0.39, 3.9, 35]}}, "undoped_seebeck_coefficient_microvolt_per_K": {"600 K": -170, "900 K": -90}, "undoped_seebeck_coefficient_with_scattering_by_density_of_states_microvolt_per_K": {"600 K": -594, "900 K": -400}, "undoped_seebeck_coefficient_by_axis_microvolt_per_K": {"a": {"600 K": -120, "900 K": -88}, "b": {"600 K": -280, "900 K": -164}, "c": {"600 K": -77, "900 K": 8}}, "undoped_conductivity_over_relaxation_time_1e18_per_ohm_m_s": {"600 K": 0.003, "900 K": 0.063}, "undoped_conductivity_over_relaxation_time_by_axis_1e18_per_ohm_m_s": {"a": {"600 K": 0.0029, "900 K": 0.063}, "b": {"600 K": 0.0034, "900 K": 0.073}, "c": {"600 K": 0.0026, "900 K": 0.053}}, "undoped_carriers_of_each_sign_per_cm3": {"600 K": 2.4e+16, "900 K": 5.8e+17}, "fermi_level_below_the_valence_band_top_eV": {"300 K": [-0.08, -0.01, 0.06, 0.25], "600 K": [-0.23, -0.11, 0.02, 0.24], "900 K": [-0.39, -0.23, -0.04, 0.22]}, "conductivity_mass_in_electron_masses": {"300 K": [0.63, 0.64, 0.66, 0.75], "600 K": [0.68, 0.68, 0.69, 0.78], "900 K": [0.73, 0.73, 0.74, 0.82]}, "seebeck_mass_in_electron_masses": {"300 K": [1.2, 1.3, 1.4, 1.5], "600 K": [1.4, 1.4, 1.5, 1.5], "900 K": [1.5, 1.5, 1.5, 1.5]}, "highest_power_factor_over_relaxation_time_1e10_W_per_m_K2_s": {"300 K": 12, "600 K": 31, "900 K": 52}, "doping_at_that_power_factor_per_cm3": {"300 K": 2e+20, "600 K": 4e+20, "900 K": 7e+20}, "seebeck_coefficient_at_that_power_factor_microvolt_per_K": {"300 K": 122, "600 K": 139, "900 K": 149}, "gap_of_these_bands_eV": 0.74}, "structure": {"cell": {"a": 7.38, "b": 7.361, "c": 10.428}, "sites": [["Cu", "4e", 0, 0.25, 0.6207], ["Sc", "4a", 0, 0, 0], ["Zr", "4c", 0.25, 0.25, 0.25], ["S", "8h", 0, 0.0054, 0.2487], ["S", "8i", 0.2435, 0.25, 0.0048]], "relaxed_in": "r²SCAN", "starting_structure": "a calculated one from the Alexandria database"}, "ground_state": {"method": "r²SCAN", "program": "dft", "energy_above_hull_meV_per_atom": 0, "magnetic_order": "none"}, "notes_on_the_results": {"notes": ["The bands are r²SCAN's, corrected by a fit to HSE06's own levels at 36 k-points. Near the edges the fit misses a point that is left out of it by about 4 meV, on average.", "The bands have a gap of 0.74 eV, against a gap of 0.08 eV in r²SCAN with spin–orbit coupling.", "Within 0.3 eV of their top, the valence bands have maxima at Γ (one valley), at Γ (one valley, 0.03 eV lower) and at Γ (one valley, 0.06 eV lower).", "The undoped crystal's own electrons and holes change the coefficient by 10 μV/K or more up to 10¹⁸ per cm³ at 900 K, and the second set's often at heavier doping and lower temperature too. Those values hang on the gap, and on giving electrons and holes the same relaxation time.", "The undoped values hang on the gap, and the coefficient above all on the assumption that electrons and holes have the same relaxation time. At 600 K they hold only for a perfect crystal, since a real one's defects can outnumber so few carriers. At 300 K the gap is too wide for the sums to give them."]}, "run_times": {"this_property": ["r²SCAN+SOC single point with band energies, 6 runs (14 atoms, 192 k-points): from 15 s (bands at 6 k-points) to 1.8 min (bands at 75 k-points) on 16 vCPUs, summing to 5.4 min.", "Gaussian-process model of a hybrid's correction to the bands, 3 runs: 1 to 2 s each on 4 vCPUs (AMD EPYC), summing to 4 s.", "HSE06+SOC single point with band energies, 2 runs (14 atoms, 16 k-points, light settings): 2.3 min (bands at 12 k-points) and 2.4 min (bands at 18 k-points) on 16 vCPUs.", "BoltzTraP2, band interpolation and Boltzmann transport (14 atoms, 9 bands, 182 irreducible k-points): 6 s on 4 vCPUs (AMD EPYC).", "BoltzTraP2, band interpolation and search for valleys (14 atoms, 9 bands, 182 irreducible k-points): 5 s on 4 vCPUs (AMD EPYC).", "Together these used 2.7 vCPU-hours."]}}